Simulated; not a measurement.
{"formula": "SrAu2Zn5", "space_group": "Immm", "property": "optical response and colour of a metal", "method": {"name": "r²SCAN", "program": "dft", "known_error": "In our tests on 21 metals, its reflectance near 633 nm missed the measured one by 4 percentage points in the median, but by 19 to 28 in copper, TiN and AuAl₂, and in an earlier test by 38 in VN."}, "notes": ["The spectrum is that of independent particles, without local fields or spin–orbit coupling. The free electrons' damping isn't calculated, but taken as 0.1 eV. The transitions between bands are smeared by 0.1 eV, and their lifetimes, which would smooth peaks and dips, are left out.", "A reflectance is a flat surface's at normal incidence, and the colour is that of its mirror reflection in daylight. They and ε are means over polarisations. The film is free-standing and has that mean ε, and the sunlight is AM1.5G. The sphere is far smaller than the wavelength, and a value for a range is a mean over photon energy.", "r²SCAN puts the filled d bands of Au too high, so any transitions from them begin too low, in a true metal by some tenths of an eV.", "The lowest plasmon is taken as the first energy at which ε₁ rises through zero with an ε₂ under 2, or under 5 if that zero is sharp. The strongest peak of energy loss can lie far higher. Over 8 eV ε₁ often grazes zero, so the plasmon can be many eV wide, and another zero could have counted. Its energy hasn't been tested against measurement."], "values": {"unscreened_plasma_energy_of_free_electrons_eV": 6.04, "least_unscreened_plasma_energy_over_polarisations_eV": 5.47, "polarisation_of_plasmon_and_onset": "along a", "lowest_plasmon_eV": 8.29, "interband_onset_eV": null, "reflectance_percent": {"450 nm": 75, "550 nm": 74, "633 nm": 75, "650 nm": 74}, "permittivity_at_633_nm": {"ε1": -19, "ε2": 20}, "interband_ε2": {"0.5 eV": 76, "0.75 eV": 52, "1 eV": 42, "1.25 eV": 30, "1.5 eV": 24, "2 eV": 18, "3 eV": 5.2, "5 eV": 5.0}, "plasmonic_quality_−ε1/ε2_at_633_nm": 0.94, "colour_CIELAB": {"L*": 89, "a*": 0, "b*": 0, "C*": 1}, "sunlight_absorbed_by_an_opaque_piece_percent": 24, "daylight_through_a_10_nm_film_percent": 22, "width_of_hyperbolic_range_eV": 0.0, "absorption_of_a_small_sphere_in_water_um2_per_um3": {"400 to 700 nm": 15, "700 to 1350 nm": 3.4}, "mean_interband_ε2_from_800_to_2500_nm": 42}, "structure": {"cell": {"a": 4.101, "b": 7.297, "c": 10.159}, "sites": [["Sr", "2a", 0, 0, 0], ["Au", "4j", 0.5, 0, 0.2494], ["Zn", "2d", 0.5, 0, 0.5], ["Zn", "8l", 0, 0.1834, 0.3644]], "relaxed_in": "r²SCAN", "starting_structure": "a calculated one from the Alexandria database"}, "ground_state": {"method": "r²SCAN", "program": "dft", "energy_above_hull_meV_per_atom": 59, "magnetic_order": "none"}, "notes_on_the_results": {"notes": ["The free electrons' plasma energy is 6.04 eV (6.4 along a, 5.5 along b and 6.2 along c). The plasmon is given for light polarised along a, where the crystal conducts best. With the transitions between bands, the lowest plasmon lies at 8.29 eV, where that polarisation's ε₁ rises through zero and ε₂, with the free electrons' part, is 1.9.", "Up to 8 eV, the mean ε₂ of the transitions between bands has a local peak of 5.1 at 4.9 eV. For light polarised along a, the ε₂ of the transitions between bands is already over 1 at 0.3 eV, the lowest energy that is looked at, so no onset is given. A clear window, in which it stays under 1 just above the plasmon, is looked for only where the plasmon lies under 5 eV.", "At 633 nm, depending on the polarisation, it reflects 73% along a, 74% along b and 76% along c, a contrast of 3 points.", "Between 0.5 and 5 eV, a small sphere of it in water absorbs with its most prominent peak at 3.89 eV, where its cross-section for each volume is 111 μm² per μm³ and ε is −2.7 + 3.2i for the polarisation that absorbs most. The sphere's plasmon needs ε₁ near −3.5 and a small ε₂."]}, "run_times": {"this_property": ["r²SCAN single point with independent-particle optics (8 atoms, 432 k-points, 216-point k-mesh for the optics, 107 bands, k·p interpolation between the k-points): 71 s on 4 vCPUs (AMD EPYC)."]}}